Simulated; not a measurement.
{"formula": "Sr2YRhO6", "space_group": "P2_1/c", "property": "orbital make-up of the electronic states", "method": {"name": "r²SCAN, with Löwdin's projections of the states", "program": "our DFT code", "known_error": "In our tests on 61 crystals, our DFT code and VASP agreed within 0.05 eV on a centre and 1 point on a share nine times in ten, but another choice of orbitals often changes a share by 10 to 60% of itself, and typically moves a centre by 0.1 eV, or by 0.3 for an early metal's d and 0.7 for a metal's p."}, "notes": ["Our DFT code projects the states on free atoms' orbitals, made orthogonal by Löwdin's method, and our own script averages over energy, so counts and shares are approximate.", "A shell's centre is the mean energy of the middle 80% of its filled states, over all its element's atoms, and its marks are the means around their 10% and 90% points. Its count includes its share of the bonds, so a formally empty shell has one too.", "What a shell has below the lowest energy that is counted, as in the 2s bands of N, O and F, is left out, so its count can be short.", "Energies are from the Fermi level, and states are counted down to −12 eV. A shell may have gaps between its marks, so its centre is a mean and needn't be a level. Weight in a distant band can pull a mark far out, and the centre too.", "Densities of states are of both spins, and are converged to about 5%, except beside narrow peaks and in dips. Those at the Fermi level are averaged over about 0.1 eV, so beside a steep edge they take in its tail.", "The rest of the states lies in shells that aren't named, such as most elements' outer s, or in no orbital, as between the atoms. Most metals' empty p shells aren't projected on, so their neighbours' counts and shares take in part of that weight.", "The empty d shell of Sr is projected on for the shares, and not for the counts.", "The d shells of Sr and Y are wide enough to take in part of the neighbours' states, so their weight in the filled states and at the Fermi level can be too high.", "The remaining notes are on the crystal's structure and ground state.", "Without a U, r²SCAN can turn an insulating oxide or halide with moments into a metal.", "r²SCAN can give a metal moments that are too large, or that the real one lacks, and can choose the wrong order."], "caution": "The crystal's structure or ground state is in some doubt; see the notes after the results.", "structure": {"cell": {"a": 5.766, "b": 5.789, "c": 9.951, "beta": 124.95}, "sites": [["Sr", "4e", 0.2585, 0.0329, 0.7512], ["Y", "2a", 0, 0, 0], ["Rh", "2d", 0.5, 0, 0.5], ["O", "4e", 0.1967, 0.0145, 0.2661], ["O", "4e", 0.2684, 0.7011, 0.0361], ["O", "4e", 0.339, 0.23, 0.0376]], "relaxed_in": "r²SCAN", "starting_structure": "a calculated one from the Alexandria database"}, "values": {"filled_shells": {"Y 4d": {"electrons_per_atom": 1.3, "centre_eV": -3.25, "lower_mark_eV": -5.7, "upper_mark_eV": -1.5}, "Rh 4d": {"electrons_per_atom": 6.6, "centre_eV": -4.4, "lower_mark_eV": -6.0, "upper_mark_eV": -0.6}, "O 2p": {"electrons_per_atom": 5.0, "centre_eV": -2.78, "lower_mark_eV": -5.3, "upper_mark_eV": -1.2}}, "states_at_the_fermi_level_per_eV_per_atom": 0.36, "mean_states_per_eV_per_atom_in_ranges_from_the_fermi_level": {"−1.5 to 0 eV": 0.44, "−0.3 to 0 eV": 0.26, "0 to 0.3 eV": 0.44, "0 to 1.5 eV": 0.13}, "shares_at_the_fermi_level_percent": {"Rh 4d": 52, "O 2p": 40, "Sr 4d": 3, "Y 4d": 2, "the rest": 3}, "states_at_the_fermi_level_per_eV_per_atom_of_its_element": {"Sr 4d": 0.052, "Y 4d": 0.079, "Rh 4d": 1.85, "O 2p": 0.24}}, "ground_state": {"method": "r²SCAN", "program": "our DFT code", "energy_above_hull_meV_per_atom": 0, "magnetic_order": "ferromagnetic"}, "notes_on_the_results": {"notes": ["Within 1.5 eV of the Fermi level the density of states, per eV and atom and averaged over about 0.1 eV, is highest (1.02) at the lower end of that range. Within 1.5 eV of the Fermi level it is lowest (0.000) at +1.45 eV.", "The remaining notes are on the crystal's structure and ground state.", "The ground state leaves out spin–orbit coupling, which is strong on Rh, and can change or remove the moments, and with them the order and any gap."]}, "run_times": {"this_property": ["Our DFT code, r²SCAN single point with density of states, 2 runs (20 atoms, 180 k-points, 1,152-point k-mesh for the density of states, spin-polarised): 2.2 to 2.3 min each on 16 vCPUs (AMD EPYC).", "Of these, the runs added for the analysis of the shells (methods run: r²SCAN) used 35 vCPU-minutes.", "Of these, the runs added for the analysis of the Fermi level (methods run: r²SCAN) used 37 vCPU-minutes.", "A calculation may also rest on runs that weren't added for it."]}}